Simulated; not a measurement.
{"formula": "ScZr2Rh", "space_group": "Immm", "property": "orbital make-up of the electronic states", "method": {"name": "r²SCAN, with Löwdin's projections of the states", "program": "our DFT code", "known_error": "In our tests on 61 crystals, our DFT code and VASP agreed within 0.05 eV on a centre and 1 point on a share nine times in ten, but another choice of orbitals often changes a share by 10 to 60% of itself, and typically moves a centre by 0.1 eV, or by 0.3 for an early metal's d and 0.7 for a metal's p."}, "notes": ["Our DFT code projects the states on free atoms' orbitals, made orthogonal by Löwdin's method, and our own script averages over energy, so counts and shares are approximate.", "A shell's centre is the mean energy of the middle 80% of its filled states, over all its element's atoms, and its marks are the means around their 10% and 90% points. Its count includes its share of the bonds, so a formally empty shell has one too.", "Energies are from the Fermi level, and states are counted down to −12 eV, or −17 for Sc 3d and Zr 4d. A shell may have gaps between its marks, so its centre is a mean and needn't be a level. Weight in a distant band can pull a mark far out, and the centre too.", "Densities of states are of both spins, and are converged to about 5%, except beside narrow peaks and in dips. Those at the Fermi level are averaged over about 0.1 eV, so beside a steep edge they take in its tail.", "The rest of the states lies in shells that aren't named, such as most elements' outer s, or in no orbital, as between the atoms. Most metals' empty p shells aren't projected on, so their neighbours' counts and shares take in part of that weight.", "The d shell of Sc is wide enough to take in part of the neighbours' states, so its weight in the filled states and at the Fermi level can be too high."], "values": {"filled_shells": {"Sc 3d": {"electrons_per_atom": 1.7, "centre_eV": -1.74, "lower_mark_eV": -3.6, "upper_mark_eV": -0.3}, "Zr 4d": {"electrons_per_atom": 3.1, "centre_eV": -1.87, "lower_mark_eV": -3.7, "upper_mark_eV": -0.4}, "Rh 4d": {"electrons_per_atom": 8.3, "centre_eV": -3.11, "lower_mark_eV": -3.9, "upper_mark_eV": -1.8}}, "states_at_the_fermi_level_per_eV_per_atom": 0.8, "mean_states_per_eV_per_atom_in_ranges_from_the_fermi_level": {"−1.5 to 0 eV": 0.8, "−0.3 to 0 eV": 0.76, "0 to 0.3 eV": 0.87, "0 to 1.5 eV": 1.17}, "shares_at_the_fermi_level_percent": {"Zr 4d": 55, "Sc 3d": 19, "Rh 4d": 11, "the rest": 15}, "states_at_the_fermi_level_per_eV_per_atom_of_its_element": {"Sc 3d": 0.6, "Zr 4d": 0.88, "Rh 4d": 0.35}}, "structure": {"cell": {"a": 3.39, "b": 4.874, "c": 9.846}, "sites": [["Sc", "2a", 0, 0, 0], ["Zr", "4j", 0.5, 0, 0.2836], ["Rh", "2c", 0.5, 0.5, 0]], "relaxed_in": "r²SCAN", "starting_structure": "a calculated one from the Alexandria database"}, "ground_state": {"method": "r²SCAN", "program": "our DFT code", "energy_above_hull_meV_per_atom": 80, "magnetic_order": "none"}, "notes_on_the_results": {"notes": ["Within 1.5 eV of the Fermi level the density of states, per eV and atom and averaged over about 0.1 eV, is highest (1.71) at +0.80 eV. Within 1.5 eV of the Fermi level it is lowest (0.58) at −1.05 eV."]}, "run_times": {"this_property": ["Our DFT code, r²SCAN single point with density of states (4 atoms, 11×11×11 k-mesh, 20×20×20 k-mesh for the density of states): 21 s on 16 vCPUs (Intel Xeon)."]}}